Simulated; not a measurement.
{"fragment": "Ir(CH3C(O)CC(CH3)O)(CO)2", "formula": "IrC7H6O4", "covered_by": "CO*, 9 in the cell, or 5.6 a nm²", "face": "Ir(111)", "about": "Part of a network of reactions for the thermal atomic layer deposition of Ir on itself. The slab was cut from the crystal at rev-vdW-DF2's lattice (a = 3.859 Å), and is 11.1 Å thick, with its lowest 67% of atoms held. In rev-vdW-DF2's tests of this slab with Cl, CO and an adatom, a finer k-mesh than the energies' moved an energy of adsorption by up to 0.02 eV (1.0%), a wider cell (where the site was the same) by 0.05 eV (2.3%), and more held layers by 0.06 eV (2.9%), where the percentages are of those energies' mean size.", "method": "Plane-wave PAW DFT in our DFT code. rev-vdW-DF2 made the structures and vibrations, from starts that learned potentials proposed, and r²SCAN+rVV10, optB88-vdW and RPBE are single points on those structures. optB88-vdW is close kin to rev-vdW-DF2, so their agreement shows little. RPBE has no dispersion, so it binds large fragments too weakly, to the slab and to each other. A star marks what is adsorbed. Energies are electronic, with no zero-point energy unless they say so. PET-MAD ran with D3 dispersion. The slab is Ir150, with its lowest 100 atoms held, in a cell of 1.61 nm² by 30 Å, with a dipole correction. Its k-mesh is 2×2 shifted for structures and 3×3 shifted for energies, which are extrapolated from a Gaussian smearing of 0.2 eV. Each energy had a search for lower electronic states. rev-vdW-DF2's also tested for a magnet, and the other methods have spin only where it found one. In a bond or a structure the slab's atoms are marked (s) and the layer's (l), and z is from the slab's highest atom under the layer alone. Atoms count as bonded within 1.22 times the sum of their covalent radii plus 0.1 Å, and hollows of different stacking aren't told apart. Wavenumbers are with the slab held still, so by the reduced mass the stretch of a bond to one of its atoms is too low, by up to about half where that atom is much the lighter. The layer is held still too, so the stretch of a heavy atom's bond to one of its light atoms can be several times too low. The layer's copies are spectators, and whatever the equation names is added to them. Every structure has that same count, which stay whole on the slab but are arranged anew, and its energy is taken against the layer alone, as its own search arranged it, which needn't be the lowest way. What is added can squeeze the spectators into the rest of a small cell, which can cost more than on a wide face at this coverage. Only a metal atom that is added, bare or in a complex, may bond to spectators, and not if one of its ligands is their like. Any other bond to one counts as another species, and so as another step. Whether such a layer would form, or last at a process's temperature, isn't tested here.", "the_layer_alone_in_rev-vdW-DF2": {"copies_by_their_bonds": {"C to 1 Ir": 9}}, "known_errors": ["Against 9 binding energies of H, O and small molecules on Ru, Rh and Ir, derived from measurements, the mean absolute error was 0.33 eV (29% of the mean size) in rev-vdW-DF2, 0.49 (43%) in r²SCAN+rVV10, 0.33 (29%) in optB88-vdW and 0.29 (25%) in RPBE. In rev-vdW-DF2, all of them were too strong. RPBE's error is mostly that of NH₃ and two alkanes, which it binds too weakly or not at all. In rev-vdW-DF2, 7 differences between them of over 0.2 eV (0.61 on average) were 25% off, and 100% had the right sign. So rev-vdW-DF2 missed our pass mark (0.2 eV and 25%, with differences under 50% off and 85% right in sign). Trends between faces are barely tested. No measured case had a halogen, a precursor or a large ligand, or was on Mo or a compound.", "In all 26 whole reactions that were checked against tabulated enthalpies (of metal halides, carbonyls and RuO₄), all four methods put the way from the gaseous precursor to the film too far uphill, by a mean 1.6 to 1.9 eV a molecule (47% to 57% of the mean size). Their spread doesn't show this error, and how it's shared among the steps is unknown.", "That check is of clean faces. Among spectators only two values were checked, water's binding among O on Ru and CO's barrier to burning among O on Rh (with 0.44 of a layer, against the measured 0.5), and the mean absolute error was 0.18 eV (20% of the mean size) in rev-vdW-DF2, 0.33 (37%) in r²SCAN+rVV10, 0.18 (21%) in optB88-vdW and 0.27 (30%) in RPBE. These are too few for a pass.", "A lower arrangement may exist. A fragment that is no step's reactant has seldom had such a start.", "Of 161 random states and tops on covered faces, a search twice as long from another seed found one lower by over 0.1 eV for 29 (18%), by 1.12 eV at most, and only a higher one for 25. It found one for 1 of the 2 that had none.", "In 14 random cases with no spin in the narrower cells, VASP's r²SCAN+rVV10 gave the saddles' heights over their two ends within 0.008 eV of this program's on average (1.0% of their mean size), and 0.04 eV at worst."], "search": "The learned potential PET-MAD relaxed 73 starts, and then 48 changes to the lowest. Some were set aside, as it bonded to a spectator (8 starts); it broke up (2 starts). Another learned potential relaxed the lowest again. DFT relaxed 4 of the proposed structures.", "reaction": "Ir(solid) + 7 CH4(g) + 4 H2O(g) → Ir(CH3C(O)CC(CH3)O)(CO)2* + 15 H2(g)", "its_energy_eV": {"covered": {"rev-vdW-DF2": 7.71, "r²SCAN+rVV10": 8.39, "optB88-vdW": 7.29, "RPBE": 11.49, "range": "4.20 eV, 48% of their mean size (1.10 eV without RPBE)", "signs": "agree"}, "clean": {"rev-vdW-DF2": 7.03, "r²SCAN+rVV10": 7.74, "optB88-vdW": 6.76, "RPBE": 10.09}}, "rise_from_the_clean_face_eV": {"rev-vdW-DF2": 0.68, "r²SCAN+rVV10": 0.65, "optB88-vdW": 0.53, "RPBE": 1.4, "range": "0.87 eV, 107% of their mean size (0.15 eV without RPBE)", "signs": "agree"}, "in_rev-vdW-DF2": {"bonded": "Ir to 3 Ir; C to 2 Ir; O to 1 Ir", "bonded_on_the_clean_face": "Ir to 3 Ir; C to 1 Ir (×2); C to 2 Ir; O to 1 Ir", "bonds_to_the_slab_Å": {"Ir1–Ir(s)": [2.6, 2.66, 2.67], "C8–Ir(s)": [2.12, 2.15], "O14–Ir(s)": [2.08]}, "own_bonds_Å": {"C2–C6": 1.5, "Ir1–O7": 2.17, "C6–O7": 1.28, "C6–C8": 1.5, "C8–C9": 1.46, "C9–C10": 1.5, "C9–O14": 1.27, "Ir1–C15": 1.88, "C15–O16": 1.15, "Ir1–C17": 1.88, "C17–O18": 1.16}, "bader_charge_e": -0.1, "bader_charges_e": {"Ir1": 0.59, "C2": 0.02, "C6": 0.74, "O7": -1.03, "C8": -0.23, "C9": 0.78, "C10": 0.01, "O14": -1.05, "C15": 0.98, "O16": -1.08, "C17": 0.96, "O18": -1.09}, "work_function_eV": {"the_layer_alone": 6.1, "with_it": 5.53}, "wavenumbers_cm-1": "54 63 71 77 91 92 96 102 147 158 185 195 197 205 233 263 288 298 381 409 426 467 471 473 493 511 515 568 612 641 830 919 951 977 980 994 1184 1237 1329 1341 1364 1391 1406 1410 1422 1455 1979 2029 2928 2942 2990 3011 3042 3055", "to_the_nearest_spectators_Å": ["H4–C(l) 2.74", "O14–C(l) 2.83", "O16–O(l) 2.88"], "structure_Å": "Ir1 0.00 0.00 1.94; C2 -4.08 1.29 2.89; H3 -4.31 0.82 3.87; H4 -4.98 1.20 2.26; H5 -3.85 2.35 3.08; C6 -2.90 0.59 2.29; O7 -1.76 0.94 2.77; C8 -3.00 -0.70 1.54; C9 -3.06 -1.90 2.37; C10 -3.23 -1.85 3.86; H11 -4.28 -1.64 4.09; H12 -2.97 -2.83 4.28; H13 -2.61 -1.07 4.31; O14 -3.00 -3.06 1.86; C15 1.13 1.03 3.03; O16 1.78 1.67 3.73; C17 0.21 -1.57 2.95; O18 0.38 -2.56 3.53; Ir(s) -1.57 -0.84 -0.06; Ir(s) -0.16 1.54 -0.23; Ir(s) 1.18 -0.86 -0.22; Ir(s) -4.23 -0.82 -0.18; Ir(s) -2.91 -3.20 -0.21; C(l) -6.76 -0.83 1.81; C(l) -1.47 -5.44 1.80; O(l) 3.79 3.60 2.96"}, "run_times": ["a search for a fragment's layers with the learned potential PET-MAD (212 atoms): 5,103 s on 16 vCPUs (AMD EPYC).", "anneals by molecular dynamics, and relaxations with a learned potential, and not DFT (168 atoms): 141 s on one shared H100.", "relaxations with a learned potential, and not DFT, 2 runs (168 to 186 atoms): 1 to 2 s each on one shared H100.", "rev-vdW-DF2 relaxation of a slab in our DFT code, 8 runs (168 to 186 atoms): 200 to 1,705 s each on 16 vCPUs (AMD EPYC, Intel Xeon).", "a run of our DFT code that needed more memory, 4 runs (168 to 186 atoms): 249 to 694 s each on 16 vCPUs (AMD EPYC, Intel Xeon).", "rev-vdW-DF2 single point on a slab in our DFT code, with a search for lower electronic states, 4 runs (168 to 186 atoms): 722 to 2,151 s each on 32 vCPUs (AMD EPYC, Intel Xeon).", "a search for a fragment's poses with the learned potential PET-MAD (168 atoms): 1,337 s on 16 vCPUs (AMD EPYC).", "a search for a fragment's poses among spectators with the learned potential PET-MAD (186 atoms): 1,143 s on 16 vCPUs (AMD EPYC).", "r²SCAN+rVV10 single point on a slab in our DFT code, with a search for lower electronic states, 2 runs (168 to 186 atoms): 980 to 1,103 s each on 16 vCPUs (AMD EPYC, Intel Xeon).", "optB88-vdW single point on a slab in our DFT code, with a search for lower electronic states, 2 runs (168 to 186 atoms): 270 to 635 s each on 16 vCPUs (AMD EPYC, Intel Xeon).", "RPBE single point on a slab in our DFT code, with a search for lower electronic states, 2 runs (168 to 186 atoms): 236 to 300 s each on 16 vCPUs (AMD EPYC).", "rev-vdW-DF2 single point on a slab in our DFT code, with a search for lower electronic states (168 atoms): 275 s on 16 vCPUs (Intel Xeon).", "rev-vdW-DF2 force constants of an adsorbate by finite differences in our DFT code, 3 runs (186 atoms): 2,075 to 2,952 s each on 16 vCPUs (AMD EPYC)."]}